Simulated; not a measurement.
{"formula": "SrAg5Se4", "space_group": "Immm", "property": "plasma frequency and Fermi velocity", "method": {"name": "r²SCAN", "program": "The DFT code and BoltzTraP2 26.3.1", "known_error": "In our tests on 28 metals, its plasma frequencies missed the measured ones by 13% in the median and were mostly too high, most of all in the magnets Fe and FeSn, at 1.7 and 2.6 times the measured."}, "notes": ["BoltzTraP2 interpolated the bands from 1110 irreducible k-points. The sums over the Fermi surface are at 300 K, without spin–orbit coupling. The plasma frequency is Drude's, unscreened. All electrons are taken to have one mean free path λ, which isn't calculated. Correlations that make electrons heavier are left out."], "structure": {"cell": {"a": 4.237, "b": 7.877, "c": 14.479}, "sites": [["Ag", "2a", 0, 0, 0], ["Ag", "8l", 0, 0.2134, 0.3208], ["Sr", "2d", 0.5, 0, 0.5], ["Se", "4h", 0, 0.2836, 0.5], ["Se", "4j", 0.5, 0, 0.2814]], "relaxed_in": "r²SCAN", "starting_structure": "a calculated one from the Alexandria database"}, "values": {"plasma_frequency_eV": 2.13, "rms_fermi_velocity_1e5_m_per_s": 2.88, "resistivity_times_mean_free_path_1e-16_ohm_m2": 34.6, "lowest_plasma_frequency_eV": 1.08, "highest_plasma_frequency_eV": 2.75, "resistivity_times_mean_free_path_along_best_axis_1e-16_ohm_m2": 23.7, "resistivity_times_mean_free_path_along_worst_axis_1e-16_ohm_m2": 102}, "ground_state": {"method": "r²SCAN", "program": "dft", "energy_above_hull_meV_per_atom": 68, "magnetic_order": "none"}, "notes_on_the_results": {"notes": ["The plasma frequency is 2.75 eV along a, 2.22 along b and 1.08 along c, with a root mean square of 2.13. On their own k-mesh, these sums have 0.51 states per eV and atom at the Fermi level.", "The resistivity times λ is 23.7 × 10⁻¹⁶ Ω m² along a, 28.9 along b and 102 along c, with a harmonic mean of 34.6."]}, "run_times": {"this_property": ["r²SCAN single point with band energies, 8 runs (10 atoms, 192 k-points): from 10 s (bands at 60 k-points) to 25 s (bands at 320 k-points) on 16 vCPUs, summing to 2.8 min.", "BoltzTraP2, band interpolation and Boltzmann transport, 4 runs (10 atoms, 5 bands): from 3 s (60 irreducible k-points) to 9 s (1,110 irreducible k-points) on 4 vCPUs (AMD EPYC), summing to 18 s.", "Together these used 45 vCPU-minutes."]}}